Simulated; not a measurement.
{"formula": "Ce5CmP6", "space_group": "C2/m", "property": "relaxed structure and formation energy", "method": {"name": "r²SCAN+rVV10", "program": "dft", "known_error": "On compounds of Pa to Cm in our tests, with or without rVV10, it missed over 50 measured formation enthalpies by 0.07 to 0.08 eV per atom and 147 volumes by 2.2% on average."}, "notes": ["DFT took every step of the relaxation. No distortion of lower symmetry was looked for, except any that an order of spins or orbitals brings, so the crystal may be unstable against one.", "The hull is built from a list of measured and predicted phases of these elements, in the same method. Most of those were relaxed by a learned potential and then loosely by DFT, which in a few left the potential's cell as it was.", "In our tests the cohesive energies of Th to Cm missed by up to 1 eV per atom.", "The density takes Cm's mass number as 247.", "The states at the Fermi level are averaged over about 0.1 eV.", "A label such as Ce1 counts that element's sites, in the structure's order.", "Our list of phases has no other structure of this formula, so none was compared.", "Nearly all the compounds of Cm from which the hull is built are copies of like elements' compounds, so a missing competing phase is likelier than usual.", "r²SCAN leaves the 4f electron of trivalent Ce at the Fermi level, which can make an insulator a metal. A partly filled 4f shell has several states in r²SCAN, and a calculation can end in one that is up to 0.1 eV per atom above the lowest.", "Curium has no stable isotope, so this crystal is radioactive.", "r²SCAN+rVV10 can give a metal moments that are too large, or that the real one lacks, and can choose the wrong order.", "The moment on Ce is the spin alone, without the orbital moment, which opposes the spin and is usually larger."], "caution": "Some of these results are doubtful; see the notes after them.", "values": {"formation_energy_eV_per_atom": -1.722, "energy_above_hull_meV_per_atom": 2, "cohesive_energy_eV_per_atom": 5.65, "band_gap_eV": 0.0, "states_at_fermi_level_per_eV_per_atom": 1.13, "unenhanced_sommerfeld_coefficient_mJ_per_K2_per_mol_of_atoms": 2.67, "density_g_per_cm3": 6.2, "volume_Å3_per_atom": 25.28, "magnetic_order": "ferrimagnetic", "kind_of_order_is_decided_in_this_method": false, "net_moment_μB_per_formula_unit": 2.68, "dimensions_of_bonding": 3, "is_polar": false, "nearest_neighbours_Å": {"Cm–P": 2.91, "Ce–P": 2.93}, "neighbours": {"Ce1": "6 P (4 at 2.94 and 2 at 2.95 Å) [CeP₆ octahedron]", "Ce2": "6 P (4 at 2.94 and 2 at 2.95 Å) [CeP₆ octahedron]", "Ce3": "6 P (2 at 2.93 and 4 at 2.94 Å) [CeP₆ octahedron]", "Cm": "6 P (4 at 2.91 and 2 at 2.92 Å) [CmP₆ octahedron]", "P1": "1 Cm at 2.92 Å and 5 Ce (4 at 2.94 and 1 at 2.95 Å)", "P2": "1 Cm at 2.91 Å and 5 Ce (1 at 2.93, 3 at 2.94 and 1 at 2.95 Å)"}, "lowest_mixture_of_other_formulas": [{"formula": "CeP", "space_group": "Fm-3m", "share_of_atoms": 0.667, "formation_energy_eV_per_atom": -1.735, "structure_is_from": "the Materials Project"}, {"formula": "CeCmP2", "space_group": "R-3m", "share_of_atoms": 0.333, "formation_energy_eV_per_atom": -1.703, "structure_is_by_analogy": true}], "energy_above_that_mixture_meV_per_atom": 2}, "structure": {"cell": {"a": 7.189, "b": 12.452, "c": 7.189, "beta": 109.47}, "sites": [["Ce", "2a", 0, 0, 0], ["Ce", "4g", 0, 0.3329, 0], ["Ce", "4h", 0, 0.1665, 0.5], ["Cm", "2d", 0, 0.5, 0.5], ["P", "4i", 0.252, 0, 0.7489], ["P", "8j", 0.2518, 0.1655, 0.2518]], "relaxed_in": "r²SCAN+rVV10", "before_relaxation": {"source": "a guess, made by putting other elements into another crystal's structure, with its cell estimated from like compounds, by learned potentials and a fit to DFT's volumes", "space_group": "C2/m", "cell": {"a": 7.206, "b": 12.478, "c": 7.205, "beta": 109.48}, "sites": [["Ce", "2a", 0, 0, 0], ["Ce", "4g", 0, 0.3337, 0], ["Ce", "4h", 0, 0.1667, 0.5], ["Cm", "2d", 0, 0.5, 0.5], ["P", "4i", 0.2484, 0, 0.7512], ["P", "8j", 0.2487, 0.1676, 0.2492]]}}, "notes_on_the_results": {"notes": ["Through their 6 P, Ce1 and Ce2 each share edges with 10 Ce and 2 Cm, and corners with 4 Ce (Ce–P–Ce 179°) and 2 Cm. Through its 6 P, Ce3 shares edges with 9 Ce and 3 Cm, and corners with 6 Ce (Ce–P–Ce 179°). Through its 6 P, Cm shares edges with 12 Ce, and corners with 6 Ce.", "The formation energy is relative to fcc Ce, antiferromagnetic distorted double hcp Cm and black P (measured enthalpies usually start from red P or else from white P, which lies higher).", "The relaxed crystal is itself among the listed phases, one built by analogy with a form of Ce₅SmP₆.", "The magnetic order is undecided, since the lowest states are too close to rank with confidence.", "Its bands and formation energy have no values with spin–orbit coupling, since the further runs for that didn't find the crystal's magnetic state again. Those runs have no gap, with the coupling or without it."]}, "run_times": {"relaxation_and_ground_state": ["r²SCAN+rVV10 single point (12 atoms, 32 k-points, spin-polarised): 7.7 min on 4 vCPUs (AMD EPYC).", "r²SCAN+rVV10 single point, 50 runs (spin-polarised): from 54 s (12 atoms, 160 k-points, light settings) to 34 min (12 atoms, 288 k-points) on 16 vCPUs, summing to 7.0 h.", "r²SCAN+rVV10 single point (24 atoms, 144 k-points, spin-polarised): 7.0 min on 32 vCPUs (AMD EPYC).", "r²SCAN+rVV10 relaxation, 2 runs (12 atoms, spin-polarised): 2.9 min (5×5×5 k-mesh, 5 steps) and 9.0 min (288 k-points, 4 steps) on 16 vCPUs.", "r²SCAN+rVV10 relaxation, 2 runs (12 atoms, 288 k-points, spin-polarised, 4 steps): 7.8 to 11 min each on 32 vCPUs (AMD EPYC).", "r²SCAN+rVV10 single point, with its SCF unconverged, 4 runs (spin-polarised, light settings): from 6.3 min (12 atoms, 192 k-points) to 9.4 min (24 atoms, 96 k-points) on 16 vCPUs, summing to 31 min.", "r²SCAN+rVV10 relaxation, with its SCF unconverged, 2 runs (12 atoms, 288 k-points, spin-polarised): 7.4 to 9.6 min each on 16 vCPUs (Intel Xeon).", "r²SCAN+rVV10 single point with band energies, 3 runs (12 atoms, 288 k-points, bands at 241 k-points, spin-polarised): 4.1 to 14 min each on 16 vCPUs (Intel Xeon), summing to 31 min.", "r²SCAN+rVV10 single point with density of states (12 atoms, 4×4×4 k-mesh, 8×8×8 k-mesh for the density of states, spin-polarised): 5.7 min on 16 vCPUs (Intel Xeon).", "r²SCAN+rVV10+SOC single point with density of states (12 atoms, 4×4×4 k-mesh, 8×8×8 k-mesh for the density of states): 13 min on 16 vCPUs (Intel Xeon).", "Together these used 156 vCPU-hours."]}}